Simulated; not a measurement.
{"formula": "Ba3Mg8Ag3", "space_group": "Immm", "property": "relaxed structure and formation energy", "method": {"name": "r²SCAN", "program": "dft", "known_error": "On alloys and other crystals with few anions or none in our tests, it missed measured formation enthalpies by 0.05 eV per atom and volumes by 1.5% on average. Its competing phases and elements may have used any of our builds. Put on one zero, their energies agreed within 0.13 meV per atom in nine of ten, but about one magnetic run in fifty ended in another state."}, "notes": ["A learned potential took the relaxation's first steps, and DFT finished it. No distortion of lower symmetry was looked for, except any that an order of spins or orbitals brings, so the crystal may be unstable against one.", "The hull is built from a list of measured and predicted phases of these elements, in the same method. Most of those were relaxed by a learned potential and then loosely by DFT, which in a few left the potential's cell as it was.", "In our tests the cohesive energies of 22 transition metals missed by 0.4 eV per atom on average, and a compound carries its elements' errors in proportion.", "The states at the Fermi level are averaged over about 0.1 eV.", "A label such as Ba1 counts that element's sites, in the structure's order.", "The formation energy is relative to bcc Ba, hcp Mg and fcc Ag.", "Our list of phases has no other structure of this formula, so none was compared."], "values": {"formation_energy_eV_per_atom": -0.09, "energy_above_hull_meV_per_atom": 82, "cohesive_energy_eV_per_atom": 2.12, "band_gap_eV": 0.0, "states_at_fermi_level_per_eV_per_atom": 0.53, "unenhanced_sommerfeld_coefficient_mJ_per_K2_per_mol_of_atoms": 1.25, "density_g_per_cm3": 3.76, "volume_Å3_per_atom": 29.31, "magnetic_order": "none", "dimensions_of_bonding": 3, "is_polar": false, "nearest_neighbours_Å": {"Mg–Ag": 2.82, "Ba–Ag": 3.5, "Ba–Mg": 3.53}, "neighbours": {"Ba1": "12 Mg (4 at 3.53 and 8 at 4.07 Å) and 4 Ag at 3.77 Å", "Ba2": "4 Ag (2 at 3.50 and 2 at 3.71 Å) and 10 Mg (4 at 3.62, 4 at 3.77 and 2 at 3.85 Å)", "Mg1": "3 Ag (1 at 2.84 and 2 at 2.98 Å), 4 Mg (1 at 2.99, 1 at 3.12 and 2 at 3.14 Å) and 3 Ba (1 at 3.53 and 2 at 3.62 Å)", "Mg2": "1 Ag at 2.82 Å, 6 Mg (3 at 3.12 to 3.14 and 3 at 3.53 to 3.81 Å) and 5 Ba (2 at 3.77, 1 at 3.85 and 2 at 4.07 Å)", "Ag1": "4 Mg at 2.84 Å and 4 Ba at 3.50 Å", "Ag2": "6 Mg (2 at 2.82 and 4 at 2.98 Å) and 4 Ba (2 at 3.71 and 2 at 3.77 Å)"}, "shortest_distances_of_other_pairs_Å": {"Ag–Ag": 3.81}, "lowest_mixture_of_other_formulas": [{"formula": "BaMg2Ag", "space_group": "Cmcm", "share_of_atoms": 0.694, "formation_energy_eV_per_atom": -0.19, "structure_is_from": "Alexandria"}, {"formula": "BaMg9Ag2", "space_group": "I4_1/amd", "share_of_atoms": 0.245, "formation_energy_eV_per_atom": -0.14, "structure_is_from": "Alexandria"}, {"formula": "BaMg2", "space_group": "P6_3/mmc", "share_of_atoms": 0.061, "formation_energy_eV_per_atom": -0.097, "structure_is_from": "the Materials Project"}], "energy_above_that_mixture_meV_per_atom": 82}, "structure": {"cell": {"a": 5.095, "b": 11.218, "c": 14.361}, "sites": [["Ba", "2a", 0, 0, 0], ["Ba", "4i", 0, 0, 0.3331], ["Mg", "8l", 0, 0.285, 0.1041], ["Mg", "8l", 0, 0.3429, 0.3167], ["Ag", "2d", 0.5, 0, 0.5], ["Ag", "4h", 0, 0.252, 0.5]], "relaxed_in": "r²SCAN", "before_relaxation": {"source": "a calculated one from the Alexandria database", "space_group": "Immm", "cell": {"a": 5.039, "b": 11.311, "c": 14.525}, "sites": [["Ba", "2a", 0, 0, 0], ["Ba", "4i", 0, 0, 0.331], ["Mg", "8l", 0, 0.2852, 0.1055], ["Mg", "8l", 0, 0.3484, 0.3173], ["Ag", "2d", 0.5, 0, 0.5], ["Ag", "4h", 0, 0.2532, 0.5]]}}, "notes_on_the_results": {"notes": ["No moments survive from a start with parallel spins. The first, coarse run had moments, which died in the relaxation."]}, "run_times": {"relaxation_and_ground_state": ["The learned potential PET-MAD, first guess at the structure, which DFT may not use (14 atoms): 10 s on 4 vCPUs (Intel Xeon).", "r²SCAN single point, 2 runs (14 atoms): 22 s (96 k-points, light settings) and 45 s (24 k-points, spin-polarised) on 4 vCPUs (Intel Xeon).", "r²SCAN single point, 2 runs (14 atoms): 17 s (288 k-points) and 19 s (96 k-points, spin-polarised, light settings) on 16 vCPUs (Intel Xeon).", "r²SCAN relaxation, 2 runs (14 atoms): 17 s (96 k-points, spin-polarised, 5 steps) and 25 s (288 k-points, 4 steps) on 16 vCPUs.", "r²SCAN single point with band energies (14 atoms, 135 k-points, bands at 114 k-points): 20 s on 16 vCPUs (Intel Xeon).", "Together these used 31 vCPU-minutes."]}}